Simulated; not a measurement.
{"title": "Selective deposition: H₂ [hydrogen] on what MoCp₂H₂ [bis(cyclopentadienyl)dihydridomolybdenum] leaves on hydroxylated monoclinic ZrO₂(-111), with 4.5 bridging OH per nm²", "notation": "A star marks what is bound to the surface. Cp is cyclopentadienyl. Where an atom is called the face's, it may be the fragment's.", "series": [{"series": "Selective deposition: H₂ [hydrogen] on what MoCp₂H₂ [bis(cyclopentadienyl)dihydridomolybdenum] leaves on each surface", "what_changes": "the surface"}, {"series": "Selective deposition: H₂ [hydrogen] on what each precursor leaves on hydroxylated monoclinic ZrO₂(-111), with 4.5 bridging OH per nm²", "what_changes": "the precursor"}, {"series": "Selective deposition: each co-reactant on what MoCp₂H₂ [bis(cyclopentadienyl)dihydridomolybdenum] leaves on hydroxylated monoclinic ZrO₂(-111), with 4.5 bridging OH per nm²", "what_changes": "the co-reactant"}], "method": {"slab": "The slab was cut from the bulk crystal, with 3 trilayers, of which the lowest is held. Water was split on it, at places that were sought with the learned potential PET-MAD and ranked in r²SCAN+rVV10. Its back has the same ending, which is held too. It carries the product of the fastest first reaction that was found, O–H* + MoCp₂H₂ → O–MoH₂(C₅H₅)* + CpH. For this record DFT relaxed all but the 45 held atoms of the slab's 138 (MoZr₃₆C₅H₁₈O₇₈), in a periodic cell of 11.97 by 12.18 Å at 114° (1.33 nm²) that is 30 Å high.", "dft": "Plane-wave PAW DFT, with a cutoff of 540 eV (around which the plane waves fade out), the Γ point alone, Gaussian smearing of 0.01 eV and a dipole correction. Each gas is one molecule in a box, at the same cutoff. Structures were converged on r²SCAN+rVV10's own forces, to 0.03 eV/Å unless a doubt says otherwise, by our optimiser, in which a learned potential only chooses the next point. Each energy is then a single point with a search for lower electronic states, magnetic ones included. The values in HSE06-D3(BJ), optB88-vdW, rev-vdW-DF2 and ωB97M-V are such single points on r²SCAN+rVV10's structures, and not those methods' own minima or saddles.", "search_for_poses": "The bound state is the lowest unreacted one that the searches for reactions met, so only places near the reacting sites were tried.", "search_for_reactions": "The sorts of reaction were chosen by rule, from the molecule's groups and the face's sites. Each was searched with the potential PET-MAD (PET-MAD-S 1.6, learned from r²SCAN without spin), with D3(BJ) added, from many docked starts at a few sites of each kind, by climbing from half-made bonds and by driving them. A second search with a learned potential proposed further paths. DFT followed the likeliest paths of the likeliest sorts, going by their tops and by how firmly their products are held. A product is its own path's, and a lower one may lie at another site. A saddle has a negative curvature in DFT, and was followed down on both sides. No barrier was searched for between the gas, the bound state and a path's own start. A lower path, or another reaction altogether, may exist.", "warnings": "The optimiser's points go through the program's interface for dynamics, which can warn of a trajectory's energy whenever the search jumps to an unrelated structure. A real change of electronic state at a given structure shows against its single point, and is then listed as a doubt.", "states": "All of these are r²SCAN+rVV10's, unless a key names another method. An atom's number is its place in the cell, and a bonded neighbour is any atom within about 1.3 times the sum of the covalent radii, which at a saddle can be a mere contact. Energies count from the surface before the step, with any arriving gas far away. An imaginary wavenumber is from DFT's curvature along a direction that the optimiser's model gave, so its size is a lower limit. A slab's gap and edges are those of the whole thin slab at its k-points, surface states and underside included, so they aren't the material's own. Where a molecule has no bound empty level, its LUMO is a state of its box. The dipole is the whole cell's, and is positive where its positive end is on top. Lists of vibrations hold the other atoms still, and so can give a smaller imaginary one. Positions are those of the molecule and the atoms that hold it, with the vacuum along +z."}, "known_errors": ["This method's transition states missed our check against measurements: r²SCAN+rVV10 put 18 of 19, mostly of small molecules on silicon and metals, lower against the gas than experiments do, and was off by 0.38 eV on average (76% of their mean size, or 3.7 decades in a rate at 250 °C), and rev-vdW-DF2 by 0.30 eV (59%). A second check judged r²SCAN+rVV10's mean errors by pass marks that we fixed beforehand. Its measurements are mostly of small molecules, and its desorptions mostly of weakly bound ones, near 200 K. The 55 free-energy barriers to desorption from metals were 22% off, mostly too high, which passes, but is no better than guessing one value for all (rev-vdW-DF2 was 30% off, mostly too low, and misses). Without Au and Ag r²SCAN+rVV10's error is 32%, which would miss. The 31 on bare oxides and graphite were 18% off, which passes (rev-vdW-DF2 was 29% off, and misses). The 20 prefactors of desorption were 1.5 decades off, mostly too high, which only just passes, but is no better than guessing one value for all. The 16 free-energy barriers to a first reaction on metals were 26% off, mostly too low, which misses (rev-vdW-DF2 was 26% off, mostly too low, and misses). The 14 free-energy barriers to a layer's decomposition on metals were 51% off, mostly too high, which misses, and is no better than guessing one value for all (rev-vdW-DF2 was 50% off, and misses). The worst was four times too high, in a perfect layer that left its fragments no free site, and 3 more layers gave no value. The 10 chances that a precursor reacts at a collision were 4.2 decades off, too high in 8, which misses, and is no better than guessing one value for all (rev-vdW-DF2 was 4.0 decades off, too high in 8, and misses). About half of those references are our estimates from the dose that saturates a face, whereas the calculation is for its best site. The 12 chances that H₂ or CH₄ reacts at a collision with a metal were 1.6 decades off, too high in 12, which passes (rev-vdW-DF2 was 1.0 decades off, too high in 10, and passes). The 43 full layers' densities were 27% off, which misses. On metals the outcome was right for 42 of 43 molecules that react on heating, and 18 of 27 that leave whole, which misses. Another 5 of its slowest cases hadn't ended. No rate was checked for a precursor of Mo, Ru or Hf, on a native oxide, or for any precursor on a layer.", "In r²SCAN+rVV10, 39 bound states moved by 0.02 eV on average (1% of the binding), and by 0.2 eV at most. The tops of 34 fastest reactions moved by 0.11 eV (11% of the barrier): four were lower by 0.1 to 0.5 eV, and three were higher, the worst by 0.8 and 1.2 eV. Once a slower reaction's top fell by 0.5 eV, which made it the fastest. Both searches share their potentials and their rules for sites, so they can miss the same path.", "Outside the rates, energies are electronic ones, extrapolated to no smearing, with no zero-point, thermal or entropy terms and no spin–orbit coupling. They hold for this slab and coverage, and the slab's size wasn't varied for this case.", "The face is one ideal slab, without steps, defects or impurities other than any that its description names, and it carries one such molecule in each cell.", "These are calculated steps on ideal slabs, and no forecast of whether or where a film grows, even where the methods agree. A rule that we built on such steps called 22 of 50 published cases of selective deposition rightly (44%), where always saying “no selectivity” gets 25."], "binding": {"value": {"quantity": "adsorption energy, which is negative where it binds. With its sign turned it's the barrier to desorption, if none lies in the way of adsorption", "eV": {"r²SCAN+rVV10": -0.16, "HSE06-D3(BJ)": -0.17, "optB88-vdW": -0.15, "rev-vdW-DF2": -0.12, "ωB97M-V": -0.19}, "agreement": "The slab's 5 methods with dispersion agree on the sign, and span 0.07 eV, or 44% of r²SCAN+rVV10's value."}, "held_by": "no bond or hydrogen bond, going by distances", "shortest_distances_Å": {"its H to the face's Zr": 2.74}, "states": {"the surface alone": {"bonded_neighbours_Å": {"Zr102": "O81 1.97, O108 2.06, O114 2.09, O96 2.13, O111 2.14, O88 2.27"}, "bader_charges_e": {"Zr102": 2.63}, "gap_eV": {"r²SCAN+rVV10": 1.97, "HSE06-D3(BJ)": 2.94}, "band_edges_from_the_vacuum_eV": {"r²SCAN+rVV10": {"highest_filled": -4.36, "lowest_empty": -2.38}, "HSE06-D3(BJ)": {"highest_filled": -4.89, "lowest_empty": -1.95}}, "dipole_e_Å": 0.14}, "the free molecule": {"bonded_neighbours_Å": {"H139": "H140 0.74", "H140": "H139 0.74"}, "bader_charges_e": {"H139": 0.0, "H140": 0.0}, "homo_lumo_gap_eV": {"r²SCAN+rVV10": 10.91, "HSE06-D3(BJ)": 11.49}}, "the bound molecule": {"bonded_neighbours_Å": {"Zr102": "O81 1.98, O108 2.06, O114 2.09, O96 2.14, O111 2.14, O88 2.28", "H139": "H140 0.75", "H140": "H139 0.75"}, "bader_charges_e": {"Zr102": 2.64, "H139": 0.01, "H140": -0.01, "sum over the atoms from the gas": 0.0}, "gap_eV": {"r²SCAN+rVV10": 1.89, "HSE06-D3(BJ)": 2.88}, "dipole_e_Å": 0.17}}, "vibrations": {"method": "r²SCAN+rVV10, harmonic, with imaginary wavenumbers written as negative", "moving_atoms": "H2", "zero_point_energy_less_the_reactants_eV": 0.08, "wavenumbers_per_cm": [4294, 603, 272, 259, 199, 128]}, "positions_Å": "O81 -1.08 6.69 12.41; O88 -3.21 7.45 13.67; O96 0.94 7.55 14.56; Zr102 -1.10 6.94 14.37; O108 -1.48 8.93 14.78; O111 0.02 5.12 14.47; O114 -2.35 5.46 15.14; H139 -0.15 6.70 16.92; H140 -0.77 7.07 17.12"}, "reactions": [{"sort": "scission of its H–H bond across the fragment's bond to the face", "equation": "MoH₂(C₅H₅)* + H₂ → MoH₃(C₅H₅)* + H*, with that H on an atom that held the fragment", "outcome": "The path that DFT followed, whose products are given, has its saddle 0.22 eV higher in r²SCAN+rVV10. Another proposed top converged to a lower conformer of that saddle, at the same site or an equivalent one. It wasn't followed down, and is given as an approximate top.", "doubts": ["Some of these results are doubtful; see the notes after them."], "values": [{"quantity": "barrier, from the bound molecule to the approximate top", "eV": {"r²SCAN+rVV10": 0.58, "HSE06-D3(BJ)": 0.55, "optB88-vdW": 0.75, "rev-vdW-DF2": 0.69, "ωB97M-V": 0.51}, "agreement": "The slab's 5 methods with dispersion span 0.24 eV, or 41% of r²SCAN+rVV10's value."}, {"quantity": "energy of the approximate top, from the reactants apart", "eV": {"r²SCAN+rVV10": 0.42, "HSE06-D3(BJ)": 0.38, "optB88-vdW": 0.6, "rev-vdW-DF2": 0.58, "ωB97M-V": 0.32}, "agreement": "The slab's 5 methods with dispersion agree on the sign, and span 0.28 eV, or 67% of r²SCAN+rVV10's value."}, {"quantity": "reaction energy with all the products on the surface, from the reactants apart", "eV": {"r²SCAN+rVV10": -0.66, "HSE06-D3(BJ)": -0.85, "optB88-vdW": -0.4, "rev-vdW-DF2": -0.43, "ωB97M-V": -0.93}, "agreement": "The slab's 5 methods with dispersion agree on the sign, and span 0.53 eV, or 80% of r²SCAN+rVV10's value."}], "states": [{"state": "the approximate top", "lengths_Å": {"H140–O120": 1.35, "Mo126–H139": 1.84, "H139–H140": 0.94, "Mo126–O120": 2.08}, "bonded_neighbours_Å": {"O120": "Mo126 2.08, Zr99 2.09, Zr104 2.68", "Mo126": "H138 1.79, H137 1.79, H139 1.84, H140 1.87, O120 2.08, O106 2.10, C130 2.22, C131 2.23, C129 2.31, C127 2.33, C128 2.40", "H139": "H140 0.94, Mo126 1.84", "H140": "H139 0.94, Mo126 1.87"}, "bader_charges_e": {"O120": -1.19, "Mo126": 1.63, "H139": -0.28, "H140": 0.34}, "gap_eV": {"r²SCAN+rVV10": 2.61, "HSE06-D3(BJ)": 3.66}, "dipole_e_Å": 0.29}, {"state": "the path's end", "is": "a minimum", "energy_eV": -0.66, "lengths_Å": {"H140–O120": 0.96, "Mo126–H139": 1.73, "H139–H140": 2.92, "Mo126–O120": 2.2}, "bonded_neighbours_Å": {"O120": "H140 0.96, Zr99 2.15, Mo126 2.20", "Mo126": "H137 1.73, H139 1.73, H138 1.83, O106 2.07, O120 2.20, C127 2.20, C131 2.24, C128 2.28, C130 2.33, C129 2.36", "H139": "Mo126 1.73, Zr101 2.34", "H140": "O120 0.96"}, "bader_charges_e": {"O120": -1.24, "Mo126": 1.57, "H139": -0.41, "H140": 0.56, "sum over the atoms from the gas": 0.16}, "gap_eV": {"r²SCAN+rVV10": 2.52, "HSE06-D3(BJ)": 3.56}, "dipole_e_Å": 0.25, "other_bonds_since_the_reactants": "Zr101–H139 formed"}], "vibrations_at_its_top": {"method": "r²SCAN+rVV10, harmonic, with imaginary wavenumbers written as negative", "moving_atoms": "H3O", "zero_point_energy_less_the_reactants_eV": 0.11, "wavenumbers_per_cm": [2082, 1869, 1575, 1167, 986, 763, 716, 528, 482, 451, 244, -930]}, "positions_Å": {"the approximate top": "Zr99 2.00 5.79 14.34; Zr104 5.05 7.32 14.82; O120 2.62 7.02 15.91; Mo126 3.61 5.57 17.02; H139 2.45 6.54 18.07; H140 2.36 6.95 17.23", "the path's end": "Zr99 2.03 5.78 14.28; Zr101 4.58 3.27 14.52; O120 2.21 6.26 16.37; Mo126 4.01 5.15 16.98; H139 3.21 3.76 16.34; H140 1.40 6.00 16.81"}, "notes_on_the_results": {"doubts": ["Its saddle is DFT's version of a proposed path's top, and wasn't joined to the reactants and the product, so a higher one may lie on the way."]}}, {"sort": "transfer of its hydrogen to the fragment's C₅H₅", "equation": "MoH₂(C₅H₅)* + H₂ → MoH₃* + CpH", "reacting_bonds": {"where_the_path's_search_began": "at the grafted Mo, with the molecule's hydrogen going straight to the C₅H₅", "bonds_to_form": ["H140–C127", "Mo126–H139"], "bonds_to_break": ["H139–H140"], "bonds_free_to_break_or_stay": ["Mo126–C127", "Mo126–C128", "Mo126–C129", "Mo126–C130", "Mo126–C131"]}, "outcome": "Two saddles were found on the path.", "doubts": ["Some of these results are doubtful; see the notes after them."], "values": [{"quantity": "barrier, from the bound molecule to the highest saddle", "eV": {"r²SCAN+rVV10": 0.52, "HSE06-D3(BJ)": 0.56, "optB88-vdW": 0.63, "rev-vdW-DF2": 0.55, "ωB97M-V": 0.81}, "agreement": "The slab's 5 methods with dispersion span 0.29 eV, or 56% of r²SCAN+rVV10's value."}, {"quantity": "energy of the highest saddle, from the reactants apart", "eV": {"r²SCAN+rVV10": 0.36, "HSE06-D3(BJ)": 0.39, "optB88-vdW": 0.48, "rev-vdW-DF2": 0.43, "ωB97M-V": 0.62}, "agreement": "The slab's 5 methods with dispersion agree on the sign, and span 0.26 eV, or 72% of r²SCAN+rVV10's value."}, {"quantity": "largest rise to a saddle on the path itself, between the two states that give it in r²SCAN+rVV10", "definition": "The energy of saddle 2 less that of intermediate 2. It's the path's largest rise from a minimum to a later saddle.", "eV": {"r²SCAN+rVV10": 0.66, "HSE06-D3(BJ)": 0.6, "optB88-vdW": 0.64, "rev-vdW-DF2": 0.62, "ωB97M-V": 0.77}, "agreement": "The slab's 5 methods with dispersion span 0.17 eV, or 26% of r²SCAN+rVV10's value."}, {"quantity": "reaction energy with all the products on the surface, from the reactants apart", "eV": {"r²SCAN+rVV10": 0.11, "HSE06-D3(BJ)": 0.13, "optB88-vdW": 0.17, "rev-vdW-DF2": 0.17, "ωB97M-V": 0.34}, "agreement": "The slab's 5 methods with dispersion agree on the sign, and span 0.23 eV, or 209% of r²SCAN+rVV10's value."}, {"quantity": "reaction energy with the by-product in the gas, from the reactants apart", "eV": {"r²SCAN+rVV10": 1.74, "HSE06-D3(BJ)": 1.72, "optB88-vdW": 1.71, "rev-vdW-DF2": 1.71, "ωB97M-V": 1.66}, "agreement": "The slab's 5 methods with dispersion agree on the sign, and span 0.08 eV, or 5% of r²SCAN+rVV10's value."}, {"quantity": "desorption energy of the by-product, which includes the surface's relaxation afterwards, with no barrier searched for", "eV": {"r²SCAN+rVV10": 1.63, "HSE06-D3(BJ)": 1.59, "optB88-vdW": 1.53, "rev-vdW-DF2": 1.54, "ωB97M-V": 1.33}, "agreement": "The slab's 5 methods with dispersion agree on the sign, and span 0.30 eV, or 18% of r²SCAN+rVV10's value."}], "notes": ["Where two minima follow each other on the path, the saddle between them wasn't located. They can differ in conformation or in bonding.", "HSE06-D3(BJ)'s values are less sure, since the program warned of the surface after the step (unconfirmed state)."], "states": [{"state": "saddle 2", "is": "a saddle", "energy_eV": 0.36, "lengths_Å": {"H140–C127": 1.36, "Mo126–H139": 1.71, "H139–H140": 2.02, "Mo126–C127": 2.28, "Mo126–C128": 2.28, "Mo126–C129": 2.32, "Mo126–C130": 2.32, "Mo126–C131": 2.28}, "angles_deg": {"H139–H140–C127": 100, "Mo126–C127–H140": 55, "H140–H139–Mo126": 59, "C127–Mo126–H139": 81, "C128–Mo126–H139": 62, "C129–Mo126–H139": 86, "C130–Mo126–H139": 120, "C131–Mo126–H139": 117}, "imaginary_wavenumber_per_cm": 523, "bonded_neighbours_Å": {"Mo126": "H137 1.70, H139 1.71, H138 1.78, H140 1.86, O120 2.00, O106 2.12, C127 2.28, C131 2.28, C128 2.28, C130 2.32, C129 2.32", "C127": "H132 1.09, H140 1.36, C131 1.46, C128 1.47, Mo126 2.28", "C128": "H133 1.08, C129 1.41, C127 1.47, Mo126 2.28", "C129": "H134 1.08, C128 1.41, C130 1.42, Mo126 2.32", "C130": "H135 1.08, C131 1.41, C129 1.42, Mo126 2.32", "C131": "H136 1.08, C130 1.41, C127 1.46, Mo126 2.28", "H139": "Mo126 1.71, Zr101 2.33", "H140": "C127 1.36, Mo126 1.86"}, "bader_charges_e": {"Mo126": 1.76, "C127": -0.07, "C128": -0.12, "C129": -0.09, "C130": -0.11, "C131": -0.11, "H139": -0.31, "H140": -0.1}, "gap_eV": {"r²SCAN+rVV10": 3.72, "HSE06-D3(BJ)": 4.6}, "dipole_e_Å": 0.46, "other_bonds_since_the_reactants": "Zr101–H139 formed"}, {"state": "the path's end", "is": "a minimum", "energy_eV": 0.11, "lengths_Å": {"H140–C127": 1.1, "Mo126–H139": 1.72, "H139–H140": 2.76, "Mo126–C127": 2.78, "Mo126–C128": 2.33, "Mo126–C129": 2.3, "Mo126–C130": 2.29, "Mo126–C131": 2.32}, "bonded_neighbours_Å": {"Mo126": "H138 1.71, H139 1.72, H137 1.73, O120 1.92, O106 2.16, C130 2.29, C129 2.30, C131 2.32, C128 2.33", "C127": "H140 1.10, H132 1.11, C128 1.51, C131 1.51", "C128": "H133 1.08, C129 1.42, C127 1.51, Mo126 2.33", "C129": "H134 1.08, C128 1.42, C130 1.42, Mo126 2.30", "C130": "H135 1.08, C131 1.40, C129 1.42, Mo126 2.29", "C131": "H136 1.08, C130 1.40, C127 1.51, Mo126 2.32", "H139": "Mo126 1.72, Zr101 2.28", "H140": "C127 1.10"}, "bader_charges_e": {"Mo126": 1.74, "C127": 0.07, "C128": -0.13, "C129": -0.12, "C130": -0.13, "C131": -0.15, "H139": -0.34, "H140": 0.0}, "gap_eV": {"r²SCAN+rVV10": 2.43, "HSE06-D3(BJ)": 3.34}, "dipole_e_Å": 0.12, "other_bonds_since_the_reactants": "Zr101–H139 formed, and Zr104–H138 parted"}, {"state": "the surface after the step", "is": "a minimum", "lengths_Å": {"Mo126–H139": 1.77}, "bonded_neighbours_Å": {"Mo126": "H138 1.72, H137 1.72, H139 1.77, O120 1.77, O106 2.01", "H139": "Mo126 1.77, Zr101 2.31"}, "bader_charges_e": {"Mo126": 1.61, "H139": -0.44}, "gap_eV": {"r²SCAN+rVV10": 2.15, "HSE06-D3(BJ)": 3.18}, "band_edges_from_the_vacuum_eV": {"r²SCAN+rVV10": {"highest_filled": -5.07, "lowest_empty": -2.92}, "HSE06-D3(BJ)": {"highest_filled": -5.65, "lowest_empty": -2.47}}, "dipole_e_Å": -0.44, "other_bonds_since_the_reactants": "Zr101–H139 formed, and Zr104–H138 parted"}], "notes_on_the_results": {"doubts": ["H139–H140 parted between intermediate 1 and intermediate 2, where no saddle was located, so the saddles given are those of other parts of the step."]}}], "rates": {"about": "Rates are by transition-state theory, from each named method's energies on r²SCAN+rVV10's structures, with a value for each temperature. The spread is the range of the methods' logarithms. rev-vdW-DF2 and optB88-vdW are close kin, so their agreement shows little. Gases are ideal, with their translation, rigid rotation, symmetry number and spin. Calculated vibrations are r²SCAN+rVV10's harmonic ones, of the whole molecule and of the surface's light atoms that it engages. A small imaginary one counts as real, and any under 50 cm⁻¹ is raised to that. Every site is taken to cover 0.2 nm², to match the calculated one, to ignore its neighbours and to trap each molecule that strikes it while it's empty. Desorption follows from that by detailed balance. “At once” marks a constant over kT/h, about 10¹³ s⁻¹, where this theory fails and no spread is given. A reaction's rate is how fast an unreacted site is converted for good, if that were its only reaction. A product can fall back until its by-product leaves, or until a further step uses it up, which is assumed to take a second. Only the time that a site spends unreacted is counted, so a rate can exceed that step's. The rate includes the wait for a molecule, so it can't exceed the collisions, and methods that all reach that limit may still differ on the barrier. Tunnelling, other conformers and a weakly bound molecule's free gliding are left out, so the spread isn't the whole error. These are single steps on an ideal face, and not rates of growth.", "celsius": [150, 250, 350, 450], "gas_pressure_Pa": 10, "log10_collisions_with_a_site_per_second": [5.3, 5.2, 5.2, 5.1], "the_whole_molecule": {"vibrations": "calculated", "entropy_of_adsorption_J_per_mol_K_at_250_C_and_1_bar": -89, "desorption": {"log10_rate_constant_per_second": {"r²SCAN+rVV10": [12.9, "at once", "at once", 13.2], "rev-vdW-DF2": ["at once", "at once", "at once", "at once"], "optB88-vdW": ["at once", "at once", "at once", "at once"], "HSE06-D3(BJ)": [12.8, 13.0, 13.1, 13.1], "ωB97M-V": [12.6, 12.8, 12.9, 13.0]}}, "log10_share_of_sites_taken_if_it_did_not_react": {"r²SCAN+rVV10": [-7.6, -7.8, -8.0, -8.0], "rev-vdW-DF2": [-8.1, -8.2, -8.3, -8.3], "optB88-vdW": [-7.8, -8.0, -8.1, -8.1], "HSE06-D3(BJ)": [-7.5, -7.8, -7.9, -8.0], "ωB97M-V": [-7.3, -7.6, -7.7, -7.9], "spread": [0.8, 0.6, 0.6, 0.4]}}, "reactions": [{"equation": "MoH₂(C₅H₅)* + H₂ → MoH₃(C₅H₅)* + H*, with that H on an atom that held the fragment", "note": "An approximate top stands in for its transition state, so its rate is rough. By r²SCAN+rVV10 at 150 °C its product mostly falls back, so its rate rests on the assumed further step, and would be higher if that is quicker.", "vibrations": "calculated", "over_its_transition_state_from_the_bound_molecule": {"log10_prefactor_per_second_at_250_C": 11.2, "arrhenius_activation_energy_eV_at_250_C": {"r²SCAN+rVV10": 0.55, "rev-vdW-DF2": 0.66, "optB88-vdW": 0.71, "HSE06-D3(BJ)": 0.51, "ωB97M-V": 0.48}, "log10_rate_constant_per_second": {"r²SCAN+rVV10": [4.6, 5.9, 6.7, 7.3], "rev-vdW-DF2": [3.3, 4.8, 5.8, 6.5], "optB88-vdW": [2.6, 4.3, 5.4, 6.2], "HSE06-D3(BJ)": [5.1, 6.2, 7.0, 7.6], "ωB97M-V": [5.5, 6.6, 7.3, 7.8], "spread": [2.9, 2.3, 1.9, 1.6]}}, "log10_reverse_rate_constant_per_second": {"r²SCAN+rVV10": [1.4, 3.6, 5.1, 6.2], "rev-vdW-DF2": [2.2, 4.2, 5.6, 6.6], "optB88-vdW": [2.3, 4.3, 5.7, 6.7], "HSE06-D3(BJ)": [-0.5, 2.0, 3.8, 5.0], "ωB97M-V": [-0.7, 1.9, 3.7, 4.9], "spread": [3.0, 2.4, 2.0, 1.8]}, "log10_rate_of_first_reaching_its_product_per_site_per_second": {"r²SCAN+rVV10": [-3.0, -1.9, -1.2, -0.7], "rev-vdW-DF2": [-4.8, -3.4, -2.5, -1.8], "optB88-vdW": [-5.2, -3.7, -2.7, -2.0], "HSE06-D3(BJ)": [-2.5, -1.5, -0.9, -0.4], "ωB97M-V": [-1.8, -1.0, -0.4, 0.0], "spread": [3.4, 2.7, 2.3, 2.0]}, "log10_rate_per_site_per_second_if_it_were_the_only_reaction": {"r²SCAN+rVV10": [-4.4, -5.5, -6.3, -6.9], "rev-vdW-DF2": [-7.0, -7.6, -8.1, -8.4], "optB88-vdW": [-7.4, -8.0, -8.4, -8.6], "HSE06-D3(BJ)": [-2.6, -3.6, -4.7, -5.5], "ωB97M-V": [-1.9, -2.9, -4.1, -5.0], "spread": [5.5, 5.1, 4.3, 3.6]}}, {"equation": "MoH₂(C₅H₅)* + H₂ → MoH₃* + CpH", "vibrations": "calculated", "over_its_transition_state_from_the_bound_molecule": {"log10_prefactor_per_second_at_250_C": 10.4, "arrhenius_activation_energy_eV_at_250_C": {"r²SCAN+rVV10": 0.5, "rev-vdW-DF2": 0.53, "optB88-vdW": 0.61, "HSE06-D3(BJ)": 0.54, "ωB97M-V": 0.79}, "log10_rate_constant_per_second": {"r²SCAN+rVV10": [4.4, 5.5, 6.3, 6.8], "rev-vdW-DF2": [4.1, 5.3, 6.1, 6.7], "optB88-vdW": [3.1, 4.5, 5.4, 6.1], "HSE06-D3(BJ)": [3.9, 5.2, 6.0, 6.6], "ωB97M-V": [1.0, 2.8, 4.0, 4.8], "spread": [3.4, 2.7, 2.3, 2.0]}}, "log10_reverse_rate_constant_per_second": {"r²SCAN+rVV10": [10.1, 10.6, 10.9, 11.1], "rev-vdW-DF2": [10.0, 10.5, 10.8, 11.1], "optB88-vdW": [9.4, 10.0, 10.4, 10.7], "HSE06-D3(BJ)": [10.0, 10.5, 10.8, 11.0], "ωB97M-V": [9.7, 10.3, 10.6, 10.9], "spread": [0.7, 0.6, 0.5, 0.4]}, "desorption_of_its_by_product": {"log10_prefactor_per_second_at_250_C": 18.1, "arrhenius_activation_energy_eV_at_250_C": {"r²SCAN+rVV10": 1.49, "rev-vdW-DF2": 1.4, "optB88-vdW": 1.39, "HSE06-D3(BJ)": 1.45, "ωB97M-V": 1.18}, "log10_rate_constant_per_second": {"r²SCAN+rVV10": [0.4, 3.8, 6.0, 7.7], "rev-vdW-DF2": [1.4, 4.6, 6.8, 8.3], "optB88-vdW": [1.5, 4.7, 6.8, 8.3], "HSE06-D3(BJ)": [0.8, 4.1, 6.3, 7.9], "ωB97M-V": [3.9, 6.6, 8.5, 9.8], "spread": [3.5, 2.8, 2.5, 2.1]}}, "log10_chance_that_a_colliding_molecule_reacts_before_it_leaves": {"r²SCAN+rVV10": [-18.1, -14.3, -11.7, -9.8], "rev-vdW-DF2": [-17.9, -14.0, -11.4, -9.6], "optB88-vdW": [-17.9, -14.0, -11.4, -9.6], "HSE06-D3(BJ)": [-18.0, -14.2, -11.5, -9.7], "ωB97M-V": [-17.4, -13.6, -11.1, -9.3], "spread": [0.7, 0.7, 0.6, 0.5]}, "log10_rate_per_site_per_second_if_it_were_the_only_reaction": {"r²SCAN+rVV10": [-12.9, -9.1, -6.5, -4.6], "rev-vdW-DF2": [-12.6, -8.8, -6.2, -4.4], "optB88-vdW": [-12.6, -8.8, -6.2, -4.4], "HSE06-D3(BJ)": [-12.8, -9.0, -6.4, -4.5], "ωB97M-V": [-12.1, -8.4, -5.9, -4.2], "spread": [0.8, 0.7, 0.6, 0.4]}}]}, "notes_on_the_results": {"doubts": ["Every OH bridges two Zr, whereas half of those on the like face of HfO₂ are terminal, so the two differ in their sites as well as their cation.", "The fragment is taken as given. By r²SCAN+rVV10 at 250 °C and 10 Pa it forms at 10^-5.7 s⁻¹ for each site."]}, "run_times": ["r²SCAN+rVV10 relaxation, with the learned potential PET-MAD choosing the steps, 11 runs (129 to 140 atoms): 64 to 1,311 s each on 16 vCPUs (AMD EPYC, Intel Xeon).", "r²SCAN+rVV10 single point, with a search for lower electronic states, 21 runs (129 to 140 atoms): 181 to 971 s each on 16 vCPUs (AMD EPYC, Intel Xeon).", "r²SCAN+rVV10 relaxation of a molecule in the DFT code, with the learned potential PET-MAD choosing the steps, 2 runs (2 to 11 atoms): 13 to 70 s each on 8 vCPUs (AMD EPYC, Intel Xeon).", "r²SCAN+rVV10 single point of a molecule in the DFT code, with a search for lower electronic states, 2 runs (2 to 11 atoms): 18 to 51 s each on 8 vCPUs (AMD EPYC).", "search for the step's paths with the learned potential PET-MAD and D3(BJ), 2 runs (140 atoms): 7,942 to 8,704 s each on 16 vCPUs (AMD EPYC).", "first guesses at the step's saddles with the learned potential PET-MAD and D3(BJ), 2 runs (140 atoms): 567 to 751 s each on 16 vCPUs (AMD EPYC).", "searches for saddles and their ends with a learned potential, and not DFT, 6 runs (140 atoms): 11 to 458 s each on one shared H100.", "turning groups about their bonds, with no energies, 2 runs: 2 to 3 s each on 4 vCPUs (Intel Xeon).", "checks of the proposed structures with the learned potential PET-MAD and D3(BJ), 2 runs (140 atoms): 639 to 894 s each on 8 vCPUs (AMD EPYC).", "r²SCAN+rVV10 search for saddles and their ends in the DFT code, with the learned potential PET-MAD choosing the steps, 2 runs (140 atoms): 1,124 to 1,155 s each on 32 vCPUs (AMD EPYC).", "anneals by molecular dynamics, and relaxations with a learned potential, and not DFT, 2 runs (129 to 140 atoms): 72 to 81 s each on one shared H100.", "rev-vdW-DF2 single point of a molecule in the DFT code, with a search for lower electronic states, 2 runs (2 to 11 atoms): 10 to 68 s each on 8 vCPUs (AMD EPYC, Intel Xeon).", "optB88-vdW single point of a molecule in the DFT code, with a search for lower electronic states, 2 runs (2 to 11 atoms): 10 to 65 s each on 8 vCPUs (AMD EPYC, Intel Xeon).", "HSE06-D3(BJ) single point of a molecule in the DFT code, with a search for lower electronic states, 2 runs (2 to 11 atoms): 9 to 24 s each on 8 vCPUs (AMD EPYC).", "ωB97M-V single point of a molecule in the DFT code, with a search for lower electronic states, 2 runs (2 to 11 atoms): 25 to 230 s each on 8 vCPUs (AMD EPYC, Intel Xeon).", "rev-vdW-DF2 single point, with a search for lower electronic states, 2 runs (138 to 140 atoms): 80 to 397 s each on 16 vCPUs (AMD EPYC, Intel Xeon).", "optB88-vdW single point, with a search for lower electronic states, 2 runs (138 to 140 atoms): 91 to 148 s each on 16 vCPUs (AMD EPYC, Intel Xeon).", "HSE06-D3(BJ) single point, with a search for lower electronic states, 2 runs (138 to 140 atoms): 518 to 658 s each on 16 vCPUs (AMD EPYC).", "ωB97M-V single point, with a search for lower electronic states, 2 runs (138 to 140 atoms): 1,779 to 4,047 s each on 16 vCPUs (AMD EPYC, Intel Xeon).", "rev-vdW-DF2 single points on 3 structures in the DFT code, with a search for lower electronic states (140 atoms): 1,458 s on 16 vCPUs (Intel Xeon).", "optB88-vdW single points on 3 structures in the DFT code, with a search for lower electronic states (140 atoms): 179 s on 16 vCPUs (AMD EPYC).", "HSE06-D3(BJ) single points on 3 structures in the DFT code, with a search for lower electronic states (140 atoms): 2,875 s on 16 vCPUs (Intel Xeon).", "ωB97M-V single points on 3 structures in the DFT code, with a search for lower electronic states (140 atoms): 5,883 s on 16 vCPUs (AMD EPYC).", "r²SCAN+rVV10 search for saddles and their ends in the DFT code, with the learned potential PET-MAD choosing the steps, 2 runs (140 atoms): 1,952 to 2,213 s each on 16 vCPUs (Intel Xeon).", "rev-vdW-DF2 single points on 6 structures in the DFT code, with a search for lower electronic states (140 atoms): 537 s on 16 vCPUs (AMD EPYC).", "optB88-vdW single points on 6 structures in the DFT code, with a search for lower electronic states (140 atoms): 510 s on 16 vCPUs (AMD EPYC).", "HSE06-D3(BJ) single points on 6 structures in the DFT code, with a search for lower electronic states (140 atoms): 3,770 s on 16 vCPUs (AMD EPYC).", "ωB97M-V single points on 6 structures in the DFT code, with a search for lower electronic states (140 atoms): 32,399 s on 16 vCPUs (Intel Xeon).", "r²SCAN+rVV10 force constants by finite differences in the DFT code, 11 runs (129 to 140 atoms): 112 to 3,159 s each on 16 vCPUs (AMD EPYC, Intel Xeon).", "r²SCAN+rVV10 force constants by finite differences in the DFT code, 2 runs (2 to 11 atoms): 25 to 395 s each on 8 vCPUs (AMD EPYC, Intel Xeon)."]}